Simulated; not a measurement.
{"formula": "Ba3GaO", "space_group": "Pm-3m", "property": "orbital make-up of the electronic states", "method": {"name": "r²SCAN+rVV10, with Löwdin's projections of the states", "program": "our DFT code", "known_error": "In our tests on 61 crystals, our DFT code and VASP agreed within 0.05 eV on a centre and 1 point on a share nine times in ten, but another choice of orbitals often changes a share by 10 to 60% of itself, and typically moves a centre by 0.1 eV, or by 0.3 for an early metal's d and 0.7 for a metal's p."}, "notes": ["Our DFT code projects the states on free atoms' orbitals, made orthogonal by Löwdin's method, and our own script averages over energy, so counts and shares are approximate.", "A shell's centre is the mean energy of the middle 80% of its filled states, over all its element's atoms, and its marks are the means around their 10% and 90% points. Its count includes its share of the bonds, so a formally empty shell has one too.", "What a shell has below the lowest energy that is counted, as in the 2s bands of N, O and F, is left out, so its count can be short.", "Energies are from the Fermi level, and states are counted down to −12 eV, or −17 for Ba 5p and Ga 4s. A shell may have gaps between its marks, so its centre is a mean and needn't be a level. Weight in a distant band can pull a mark far out, and the centre too.", "Densities of states are of both spins, and are converged to about 5%, except beside narrow peaks and in dips. Those at the Fermi level are averaged over about 0.1 eV, so beside a steep edge they take in its tail.", "The rest of the states lies in shells that aren't named, such as most elements' outer s, or in no orbital, as between the atoms. Most metals' empty p shells aren't projected on, so their neighbours' counts and shares take in part of that weight.", "The empty d shell of Ba is projected on for the shares, and not for the counts.", "The d shell of Ba is wide enough to take in part of the neighbours' states, so its weight at the Fermi level can be too high.", "These states are calculated without spin–orbit coupling, which would split Ba 5p."], "caution": "The crystal's structure or ground state is in some doubt; see the notes after the results.", "values": {"filled_shells": {"Ba 5p": {"electrons_per_atom": 5.9, "centre_eV": -13.99, "lower_mark_eV": -14.6, "upper_mark_eV": -13.6}, "Ga 4s": {"electrons_per_atom": 1.7, "centre_eV": -5.18, "lower_mark_eV": -5.5, "upper_mark_eV": -4.9}, "Ga 4p": {"electrons_per_atom": 3.2, "centre_eV": -0.57, "lower_mark_eV": -1.2, "upper_mark_eV": -0.1}, "O 2p": {"electrons_per_atom": 5.3, "centre_eV": -3.78, "lower_mark_eV": -4.4, "upper_mark_eV": -3.1}}, "states_at_the_fermi_level_per_eV_per_atom": 0.7, "mean_states_per_eV_per_atom_in_ranges_from_the_fermi_level": {"−1.5 to 0 eV": 0.65, "−0.3 to 0 eV": 0.91, "0 to 0.3 eV": 0.6, "0 to 1.5 eV": 0.48}, "shares_at_the_fermi_level_percent": {"Ba 5d": 49, "Ga 4p": 44, "Ga 4s": 1, "the rest": 7}, "states_at_the_fermi_level_per_eV_per_atom_of_its_element": {"Ba 5d": 0.57, "Ga 4s": 0.019, "Ga 4p": 1.52, "O 2p": 0.007}}, "structure": {"cell": {"a": 5.4}, "sites": [["Ba", "3c", 0, 0.5, 0.5], ["Ga", "1a", 0, 0, 0], ["O", "1b", 0.5, 0.5, 0.5]], "relaxed_in": "r²SCAN+rVV10", "starting_structure": "a calculated one from the Alexandria database"}, "ground_state": {"method": "r²SCAN+rVV10", "program": "our DFT code", "energy_above_hull_meV_per_atom": 22, "magnetic_order": "ferromagnetic"}, "notes_on_the_results": {"notes": ["Within 1.5 eV of the Fermi level the density of states, per eV and atom and averaged over about 0.1 eV, is highest (1.02) at −0.25 eV. It stays above half of that from −0.97 to +0.23 eV. Within 1.5 eV of the Fermi level it is lowest (0.14) at the lower end of that range.", "The remaining notes are on the crystal's structure and ground state.", "The crystal lies 22 meV per atom above another structure of this formula, one built by analogy with a form of Ba₃GaH, in space group Pnma.", "DFT often gives a metal weak moments that the real one lacks, so this one's may not be real."]}, "run_times": {"this_property": ["Our DFT code, r²SCAN+rVV10 single point with density of states, 4 runs (5 atoms, 12×12×12 k-mesh for the density of states, spin-polarised): from 14 s (7×7×7 k-mesh) to 22 s (10×10×10 k-mesh) on 16 vCPUs (AMD EPYC), summing to 71 s.", "Of these, the runs added for the analysis of the shells (methods run: r²SCAN+rVV10) used 9.3 vCPU-minutes.", "Of these, the runs added for the analysis of the Fermi level (methods run: r²SCAN+rVV10) used 9.6 vCPU-minutes.", "A calculation may also rest on runs that weren't added for it."]}}